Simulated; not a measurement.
{"formula": "CsTmZnSe3", "space_group": "Cmcm", "property": "point defect", "of": {"defect": "Tm vacancy"}, "method": {"name": "HSE06 supercell at one k-point, with the atoms held where r²SCAN+rVV10 left them after a search in PBEsol, and corrected for its size", "program": "VASP 6.6.1, with our DFT code for the band gap and the permittivities, and pydefect 0.10.1 for the correction", "known_error": "This sort of defect wasn't checked systematically, but donors' levels deeper than 0.1 eV were 0.3 eV from measured ones on average, and anion vacancies' 0.5 eV; it binds localised holes less deeply than our study in r²SCAN, by up to 2 eV in the widest gaps."}, "notes": ["Charges from +3 to −3 were calculated, in a supercell of 48 atoms whose images lie 10.0 Å apart. There, at one mean-value k-point, away from Γ, VASP relaxed 31 defect structures with PBEsol, and then, with r²SCAN+rVV10, the best at each charge that the defect held. A relaxation stops, often at its first step in the second functional, once it is predicted to gain under 4 meV more in the first or 8 meV in the second, and that gain is counted. One that runs out of steps may have up to 50 meV left. The size correction (after Kumagai and Oba) uses a static permittivity of 6.7 to 12.2 by axis.", "At a charge of −1 or above, the vacancy's holes can bond the anions around it in many ways. So further starting structures brought those anions together, or moved one towards the empty site. The most promising new structures, if any, were also relaxed in r²SCAN+rVV10, and count where it finds them clearly lower. A still lower one isn't ruled out.", "The remaining notes are on the crystal's structure and ground state.", "Tm is calculated as trivalent, with its 4f electrons held in the core, so their moment and levels are left out. Its PAW file is pslibrary's, regenerated with an added f projector that was set by agreement with VASP.", "Tm's empty 4f level may really lie below the conduction band, and narrow the gap.", "The gap in r²SCAN+rVV10 is usually too narrow, unless a real 4f level lies inside it."], "caution": "Some of these results are doubtful; see the notes after them.", "structure": {"cell": {"a": 4.08, "b": 15.806, "c": 10.761}, "sites": [["Cs", "4c", 0, 0.2583, 0.25], ["Tm", "4a", 0, 0, 0], ["Zn", "4c", 0, 0.5407, 0.25], ["Se", "4c", 0, 0.946, 0.25], ["Se", "8f", 0, 0.3822, 0.5556]], "relaxed_in": "r²SCAN+rVV10", "starting_structure": "a measured one from the Crystallography Open Database"}, "values": {"host_band_gap_eV": 3.07, "stable_charges": [1, -1, -3], "further_charges_may_be_stable": true, "transition_levels": [{"charges": "+1/-1", "above_valence_band_eV": 0.73, "below_conduction_band_eV": 2.34}, {"charges": "-1/-3", "above_valence_band_eV": 1.48, "below_conduction_band_eV": 1.59}]}, "ground_state": {"method": "r²SCAN+rVV10", "program": "our DFT code", "energy_above_hull_meV_per_atom": 0, "magnetic_order_without_4f_moments": "none"}, "notes_on_the_results": {"notes": ["VASP then ran HSE06 on seven of the defect's structures and on the perfect cell, with the atoms held. Those are the states that were stable in r²SCAN or might become so, and the hybrid hasn't tested any other charge. The valence-band top is the perfect cell's highest level, moved by r²SCAN's step from its k-point to the true top, and the gap of 3.1 eV is HSE06's by our DFT code. The 4f electrons of Tm are held in the core, so any band edge, level or trapping that they would bring is left out.", "As the Fermi level rises through the gap, the defect's charge goes from +1 to −1, then −3. (+1/−1) lies 0.73 eV above the valence-band top and 2.34 eV below the conduction-band bottom. It takes more than one electron at once, but there the charge 0 lies 0.05 eV higher, so near that a negative U isn't shown. (−1/−3) lies 1.48 eV above the valence-band top and 1.59 eV below the conduction-band bottom. It takes more than one electron at once (negative U), and there the charge −2 lies 0.25 eV higher.", "Counting from the valence-band top, the study from r²SCAN+rVV10's energies, in the same gap, has (+1/−1) at 0.72 eV; (−1/−2) unsettled at 1.00 eV; (−2/−3) at 1.61 eV. That study's energy at a charge of −2 isn't plain r²SCAN's, whose self-interaction tends to spread a carrier. The trapped hole's energy is taken from its orbital, as calculated in the same structure without that carrier.", "At a charge of −3, its 6 nearest Se (at first 2.82 Å away) move by up to 0.2 Å outwards, and its 4 nearest Zn (at first 3.44 Å away) move about 0.15 Å inwards. At a charge of −1, its 6 nearest Se (at first 2.82 Å away) move by up to 0.2 Å outwards and 0.7 Å inwards, and its 4 nearest Zn (at first 3.44 Å away) move about 0.1 Å inwards, and two Se have formed a bond of 2.40 Å. At a charge of +1, one Se atom nearby moves 2.4 Å, into the empty site, and then has 4 Se at 2.62 to 2.80 Å.", "With self-interaction taken out, the study in r²SCAN traps a hole 1.61 eV from the valence-band top, at a charge of −2. Methods can differ by half an eV or more on such a carrier, even on one structure.", "At a charge of +1 it has in effect become Se on Tm's site beside a vacancy of Se. No barrier to that change was calculated, so a plain vacancy may persist, with other levels. Only the nearest neighbours are listed, so longer bonds may be left out.", "The study in r²SCAN has these doubts, which the hybrid hasn't tested. With the Fermi level at the conduction-band bottom, Zn on Tm's site and a distant vacancy of Zn together cost 0.5 eV less, so there this vacancy may turn into such a pair.", "HSE06 often makes so wide a gap too narrow, by a few tenths of an eV or, in the widest, by over 2 eV, so levels may lie further from one edge or both than is given, and one just inside the true gap may be missed."]}, "run_times": {"this_property": ["Our DFT code, r²SCAN single point, 2 runs (12 atoms): 14 s (48 k-points) and 20 s (120 k-points) on 4 vCPUs (Intel Xeon).", "Our DFT code, r²SCAN single point with band energies (12 atoms, 48 k-points, bands at 52 k-points): 13 s on 16 vCPUs (Intel Xeon).", "Our DFT code, r²SCAN single point with band energies, 2 runs (12 atoms): 13 s (48 k-points, bands at 8 k-points) and 27 s (81 k-points, bands at 4 k-points) on 4 vCPUs (Intel Xeon).", "Our DFT code, HSE06 single point with band energies (12 atoms, 48 k-points, bands at 1 k-point): 2.8 min on 16 vCPUs (Intel Xeon).", "Our DFT code, r²SCAN DFPT Γ-point phonons, permittivity and Born charges with their ground state (12 atoms, 81 k-points, 768-point k-mesh for the field's response in a reduced basis): 26 min on 16 vCPUs (Intel Xeon).", "pydefect, finite-size charge corrections, 53 runs: 2 to 6 s each on 4 vCPUs, summing to 2.2 min.", "Its runs, timed or not, include those on the perfect crystal, and the semilocal search for the defect's structures."]}}